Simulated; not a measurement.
{"formula": "HgCr2O4", "space_group": "Fd-3m", "property": "band gap", "method": {"name": "HSE06, without phonons or spin–orbit coupling, but for the values that name the coupling", "program": "dft", "known_error": "In our tests on 44 magnetic insulators of 3d metals, HSE06 missed the measured gap, mostly an edge of absorption, by 0.7 eV on average, and was usually too wide."}, "notes": ["The least direct gap is taken within one spin.", "HSE06's band edges were sought on its k-mesh, at points where the ground state's bands lie at or near their edges, and where its own levels pointed to a narrower gap. So a place that symmetry doesn't fix is usually taken from those bands, and is only rough.", "That is with the moments along c, and is only an estimate, since a magnet's band edges may be other states in the two methods.", "Coordinates of k are in the reciprocal axes of the conventional cell.", "The remaining notes are on the crystal's structure and ground state.", "r²SCAN+U can choose the wrong magnetic order, or give one to a crystal that really has none."], "structure": {"origin_choice": 2, "cell": {"a": 8.698}, "sites": [["Hg", "8a", 0.125, 0.125, 0.125], ["Cr", "16d", 0.5, 0.5, 0.5], ["O", "32e", 0.2708, 0.2708, 0.2708]], "relaxed_in": "r²SCAN+U (U = 1 eV on Cr)", "starting_structure": "a measured one from the Crystallography Open Database"}, "values": {"band_gap_eV": 2.42, "gap_type": "between opposite spins", "valence_top_at": "near k = (0.81, 0.34, 0.34)", "conduction_bottom_at": "Γ", "least_direct_gap_eV": 3.09, "least_direct_gap_at": "Γ", "band_gap_with_spin_orbit_eV": 2.43, "sizes_of_the_largest_moments_within_atomic_spheres_μB": {"Cr": 2.51}}, "measured": ["Measured: ordered moment 1.74 μB (for Cr, assuming a single magnetic phase, at a low temperature, by neutron diffraction, on a polycrystal)."], "ground_state": {"method": "r²SCAN+U", "program": "dft", "energy_above_hull_meV_per_atom": 9, "band_gap_eV": 1.15, "band_gap_with_spin_orbit_eV": 1.15, "magnetic_order": "ferromagnetic"}, "notes_on_the_results": {"notes": ["The valence top is in the majority spin, and the conduction bottom in the other.", "The gap with spin–orbit coupling is HSE06's, plus the 0.01 eV that the coupling adds to the gap in r²SCAN+U on this structure.", "The remaining notes are on the crystal's structure and ground state.", "The gap depends on the magnetic order: on the k-points of the final runs in r²SCAN+U, an order with opposed spins at +3.3 meV per Cr has a gap about 0.3 eV wider than the given order's."]}, "run_times": {"this_property": ["HSE06 single point with band energies (14 atoms, 4×4×4 k-mesh, bands at 2 k-points, spin-polarised): 51 s on 16 vCPUs (AMD EPYC)."]}}